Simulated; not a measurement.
{"formula": "Na2Sr2MoO6", "space_group": "C2/m", "property": "effective masses", "method": {"name": "r²SCAN without spin–orbit coupling or phonons, as the bare bands' conductivity masses, averaged over each edge's carriers at 300 K", "program": "The DFT code and BoltzTraP2 26.3.1"}, "notes": ["A carrier's mass is the harmonic mean over directions.", "The distance to the next band is the least at one k-point, among the states within 0.1 eV of the edge.", "The remaining notes are on the crystal's structure and ground state.", "The gap in r²SCAN is typically 20 to 30% too narrow, by our tests."], "caution": "Some of these results are doubtful; see the notes after them.", "structure": {"cell": {"a": 6.091, "b": 10.247, "c": 5.801, "beta": 104.18}, "sites": [["Na", "4g", 0, 0.1379, 0], ["Sr", "4h", 0, 0.338, 0.5], ["Mo", "2c", 0, 0, 0.5], ["O", "4i", 0.2094, 0, 0.2981], ["O", "8j", 0.1773, 0.137, 0.6911]], "relaxed_in": "r²SCAN", "starting_structure": "a calculated one from the Alexandria database"}, "values": {"electron_mass_mₑ": 2.6, "electron_masses_by_direction_mₑ": {"at 6° from the normal to the ab plane": 2.0, "along b": 2.5, "at 6° from a": 3.5}, "electron_density_of_states_mass_mₑ": 2.3, "effective_density_of_conduction_states_at_300_K_per_cm3": 8.9e+19, "conduction_bottom_at": "Γ", "distance_to_the_next_conduction_band_eV": 0.19, "hole_mass_mₑ": 8.3, "hole_masses_by_direction_mₑ": {"along b": 6.1, "at 2° from the normal to the bc plane": 6.5, "at 2° from c": 24}, "hole_density_of_states_mass_mₑ": 10, "effective_density_of_valence_states_at_300_K_per_cm3": 8e+20, "valence_top_at": "Γ", "distance_to_the_next_valence_band_eV": 0.15}, "ground_state": {"method": "r²SCAN", "program": "dft", "energy_above_hull_meV_per_atom": 99, "magnetic_order": "none"}, "notes_on_the_results": {"on_the_method": {"known_error": "We have no test on bands as narrow as its holes', whose masses depend strongly on the functional, and whose real carriers often hop as small polarons, while in our tests the electrons' masses of 12 semiconductors were 8% off HSE06's."}}, "run_times": {"this_property": ["r²SCAN single point with band energies, 2 runs (11 atoms, 60 k-points): 11 s (bands at 26 k-points) and 25 s (bands at 94 k-points) on 4 vCPUs (Intel Xeon).", "r²SCAN single point with band energies, 3 runs (11 atoms, 60 k-points): from 9 s to 17 s (both of those: bands at 320 k-points) on 16 vCPUs (AMD EPYC), summing to 36 s.", "BoltzTraP2, band interpolation and Boltzmann transport (11 atoms, 7 bands, 383 irreducible k-points): 10 s on 4 vCPUs (AMD EPYC).", "Together these used 13 vCPU-minutes."]}}